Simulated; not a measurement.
{"formula": "Nb6GaC4", "space_group": "Cmcm", "property": "orbital make-up of the electronic states", "method": {"name": "r²SCAN, with Löwdin's projections of the states", "program": "our DFT code", "known_error": "In our tests on 61 crystals, our DFT code and VASP agreed within 0.05 eV on a centre and 1 point on a share nine times in ten, but another choice of orbitals often changes a share by 10 to 60% of itself, and typically moves a centre by 0.1 eV, or by 0.3 for an early metal's d and 0.7 for a metal's p."}, "notes": ["Our DFT code projects the states on free atoms' orbitals, made orthogonal by Löwdin's method, and our own script averages over energy, so counts and shares are approximate.", "A shell's centre is the mean energy of the middle 80% of its filled states, over all its element's atoms, and its marks are the means around their 10% and 90% points. Its count includes its share of the bonds, so a formally empty shell has one too.", "Energies are from the Fermi level, and states are counted down to −17 eV. A shell may have gaps between its marks, so its centre is a mean and needn't be a level. Weight in a distant band can pull a mark far out, and the centre too.", "Densities of states are of both spins, and are converged to about 5%, except beside narrow peaks and in dips. Those at the Fermi level are averaged over about 0.1 eV, so beside a steep edge they take in its tail.", "The rest of the states lies in shells that aren't named, such as most elements' outer s, or in no orbital, as between the atoms. Most metals' empty p shells aren't projected on, so their neighbours' counts and shares take in part of that weight."], "structure": {"cell": {"a": 3.243, "b": 10.608, "c": 16.601}, "sites": [["Nb", "4a", 0, 0, 0], ["Nb", "4c", 0, 0.1412, 0.25], ["Nb", "8f", 0, 0.2786, 0.58], ["Nb", "8f", 0, 0.4612, 0.1507], ["Ga", "4c", 0, 0.8336, 0.25], ["C", "8f", 0, 0.0889, 0.1229], ["C", "8f", 0, 0.3614, 0.0392]], "relaxed_in": "r²SCAN", "starting_structure": "a calculated one from the Alexandria database"}, "values": {"filled_shells": {"Nb 4d": {"electrons_per_atom": 4.0, "centre_eV": -3.61, "lower_mark_eV": null, "upper_mark_eV": -0.8}, "Ga 4s": {"electrons_per_atom": 1.1, "centre_eV": -7.37, "lower_mark_eV": -8.4, "upper_mark_eV": -4.4}, "Ga 4p": {"electrons_per_atom": 2.3, "centre_eV": -3.01, "lower_mark_eV": -5.9, "upper_mark_eV": -1.5}, "C 2p": {"electrons_per_atom": 3.2, "centre_eV": -4.6, "lower_mark_eV": -6.2, "upper_mark_eV": -2.8}}, "states_at_the_fermi_level_per_eV_per_atom": 0.35, "mean_states_per_eV_per_atom_in_ranges_from_the_fermi_level": {"−1.5 to 0 eV": 0.36, "−0.3 to 0 eV": 0.33, "0 to 0.3 eV": 0.4, "0 to 1.5 eV": 0.49}, "shares_at_the_fermi_level_percent": {"Nb 4d": 82, "C 2p": 11, "Ga 4p": 3, "the rest": 3}, "states_at_the_fermi_level_per_eV_per_atom_of_its_element": {"Nb 4d": 0.53, "Ga 4s": 0.009, "Ga 4p": 0.12, "C 2p": 0.11}}, "ground_state": {"method": "r²SCAN", "program": "our DFT code", "energy_above_hull_meV_per_atom": 19, "magnetic_order": "none"}, "notes_on_the_results": {"notes": ["Part of Nb 4d lies far down, among the s bands, which pull its lower mark down to −8.6 eV, so that isn't given as a value.", "Within 1.5 eV of the Fermi level the density of states, per eV and atom and averaged over about 0.1 eV, is highest (0.57) at the upper end of that range. Within 1.5 eV of the Fermi level it is lowest (0.26) at −0.85 eV."]}, "run_times": {"this_property": ["Our DFT code, r²SCAN single point with density of states (22 atoms, 363 k-points, 1,764-point k-mesh for the density of states): 1.7 min on 16 vCPUs (AMD EPYC)."]}}